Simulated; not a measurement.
{"formula": "Ra2PtThO6", "space_group": "Fm-3m", "property": "relaxed structure and formation energy", "method": {"name": "r²SCAN", "program": "our DFT code", "known_error": "On oxides and halides in our tests, it missed measured formation enthalpies by 0.07 eV per atom and volumes by 1% on average."}, "notes": ["A learned potential took the relaxation's first steps, and DFT finished it. No distortion of lower symmetry was looked for, except any that an order of spins or orbitals brings, so the crystal may be unstable against one.", "The values with spin–orbit coupling rest on a further run, with no atom moved. All the others leave it out. In our tests on ThN and ThTe, the coupling raised the formation energy by 0.01 eV per atom in our DFT code, but by 0.06 and 0.03 in VASP.", "The hull is built from a list of measured and predicted phases of these elements, in the same method. Most of those were relaxed by a learned potential and then loosely by DFT, which in a few left the potential's cell as it was.", "In our tests the cohesive energies of 22 transition metals missed by 0.4 eV per atom on average, and a compound carries its elements' errors in proportion.", "In our tests the cohesive energies of Th to Cm missed by up to 1 eV per atom.", "The formation energy is relative to bcc Ra, fcc Pt, fcc Th and O₂ molecules.", "Our list of phases has no other structure of this formula, so none was compared.", "Nearly all the compounds of Ra from which the hull is built are copies of like elements' compounds, so a missing competing phase is likelier than usual.", "In our tests on compounds of Rh, Ir, Pd, Pt or Au with oxygen or a halogen, the gap in r²SCAN was typically 30 to 50% narrower than HSE06's, which may itself be too wide.", "With spin–orbit coupling a gap in r²SCAN is usually too narrow, so it needn't be nearer the real one than the gap without."], "values": {"formation_energy_eV_per_atom": -2.662, "energy_above_hull_meV_per_atom": 0, "cohesive_energy_eV_per_atom": 5.82, "band_gap_eV": 2.61, "gap_is_direct": false, "least_direct_gap_eV": 2.63, "density_g_per_cm3": 10.13, "volume_Å3_per_atom": 15.98, "magnetic_order": "none", "formation_energy_with_spin_orbit_eV_per_atom": -2.674, "band_gap_with_spin_orbit_eV": 2.48, "least_direct_gap_with_spin_orbit_eV": 2.5, "dimensions_of_bonding": 3, "is_polar": false, "nearest_neighbours_Å": {"Pt–O": 2.03, "Th–O": 2.27, "Ra–O": 3.05}, "neighbours": {"Ra": "12 O at 3.05 Å [RaO₁₂ cuboctahedron]", "Pt": "6 O at 2.03 Å [PtO₆ octahedron]", "Th": "6 O at 2.27 Å [ThO₆ octahedron]", "O": "1 Pt at 2.03 Å, 1 Th at 2.27 Å and 4 Ra at 3.05 Å"}, "shortest_distances_of_other_pairs_Å": {"Ra–Pt": 3.73, "Ra–Th": 3.73}, "lowest_mixture_of_other_formulas": [{"formula": "Ra5Pt2O9", "space_group": "P321", "share_of_atoms": 0.533, "formation_energy_eV_per_atom": -2.054, "structure_is_by_analogy": true}, {"formula": "ThO2", "space_group": "Fm-3m", "share_of_atoms": 0.3, "formation_energy_eV_per_atom": -4.194, "structure_is_from": "the Materials Project"}, {"formula": "RaPtO3", "space_group": "P6_3mc", "share_of_atoms": 0.167, "formation_energy_eV_per_atom": -1.671, "structure_is_by_analogy": true}], "energy_above_that_mixture_meV_per_atom": -29}, "structure": {"cell": {"a": 8.614}, "sites": [["Ra", "8c", 0.25, 0.25, 0.25], ["Pt", "4a", 0, 0, 0], ["Th", "4b", 0.5, 0.5, 0.5], ["O", "24e", 0.2361, 0, 0]], "relaxed_in": "r²SCAN", "before_relaxation": {"source": "a guess, made by putting other elements into another crystal's structure, with its cell estimated from like compounds, by learned potentials and a fit to DFT's volumes", "space_group": "Fm-3m", "cell": {"a": 8.642}, "sites": [["Ra", "8c", 0.25, 0.25, 0.25], ["Pt", "4a", 0, 0, 0], ["Th", "4b", 0.5, 0.5, 0.5], ["O", "24e", 0.2386, 0, 0]]}}, "notes_on_the_results": {"notes": ["Through its 12 O, Ra shares faces with 6 Ra, 4 Pt and 4 Th, and corners with 12 Ra. Through its 6 O, Pt shares faces with 8 Ra, and corners with 6 Th. Through its 6 O, Th shares faces with 8 Ra, and corners with 6 Pt.", "The relaxed crystal is itself among the listed phases, one built by analogy with a form of Ba₂CePtO₆.", "Radium and thorium have no stable isotopes, so this crystal is radioactive.", "No moments survive from a start with parallel spins.", "The band gap is indirect, from X to Γ. The least direct gap lies at X."]}, "run_times": {"relaxation_and_ground_state": ["The learned potential PET-MAD, first guess at the structure, which DFT may not use (10 atoms): 18 s on 4 vCPUs (AMD EPYC).", "Our DFT code, r²SCAN single point, 3 runs (10 atoms): from 4 s (4×4×4 k-mesh) to 18 s (4×4×4 k-mesh, spin-polarised) on 4 vCPUs (Intel Xeon), summing to 30 s.", "Our DFT code, r²SCAN relaxation (10 atoms, 4×4×4 k-mesh, 6 steps): 25 s on 4 vCPUs (Intel Xeon).", "Our DFT code, r²SCAN single point with band energies, 2 runs (10 atoms, 4×4×4 k-mesh): 10 s (bands at 12 k-points) and 13 s (bands at 32 k-points) on 4 vCPUs (Intel Xeon).", "Our DFT code, r²SCAN+SOC single point with band energies (10 atoms, 4×4×4 k-mesh, bands at 9 k-points): 59 s on 4 vCPUs (Intel Xeon).", "Our DFT code, r²SCAN+SOC single point with band energies (10 atoms, 4×4×4 k-mesh, with a search for the band edges over many further k-points): 24 s on 16 vCPUs (AMD EPYC).", "Together these used 17 vCPU-minutes."]}}